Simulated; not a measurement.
{"formula": "KLiMn2F6", "space_group": "R3", "property": "effective masses", "method": {"name": "r²SCAN+U without spin–orbit coupling or phonons, as the bare bands' conductivity masses, averaged over each edge's carriers at 300 K", "program": "The DFT code and BoltzTraP2 26.3.1"}, "notes": ["A carrier's mass is the harmonic mean over directions.", "The distance to the next band is the least at one k-point, among the states within 0.1 eV of the edge.", "A density-of-states mass is that of one band with both spins which would hold as many carriers.", "The moments are held in their order, which a real crystal may have lost at 300 K. Another order, even of nearly the same energy, can halve or double a heavy mass.", "Values are capped at 50 mₑ. A heavier mass is only rough, and the interpolation's noise can make it far too light.", "These masses can depend strongly on the U, and with the same U two codes differed by a quarter in one of our tests. Real carriers in such a crystal may hop as small polarons, which are left out.", "Coordinates of k are in the reciprocal axes of the conventional cell.", "The remaining notes are on the crystal's structure and ground state.", "In our tests on five chlorides and bromides, the gap in r²SCAN with a U was up to 1.5 eV too narrow. We have tested no fluoride, whose gap may be several eV too narrow.", "r²SCAN+U can choose the wrong magnetic order, or give one to a crystal that really has none."], "caution": "Some of these results are doubtful; see the notes after them.", "values": {"electron_mass_mₑ": 0.58, "electron_masses_by_direction_mₑ": {"in the ab plane": 0.59, "along c": 0.56}, "electron_density_of_states_mass_mₑ": 0.41, "effective_density_of_conduction_states_at_300_K_per_cm3": 6.6e+18, "conduction_bottom_at": "Γ", "distance_to_the_next_conduction_band_of_its_spin_eV": 1.51, "distance_to_the_conduction_bottom_of_the_other_spin_eV": 0.04, "hole_mass_mₑ": 50, "hole_masses_by_direction_mₑ": {"in the ab plane": 42, "along c": "over 50"}, "hole_density_of_states_mass_mₑ": 22, "effective_density_of_valence_states_at_300_K_per_cm3": 2.6e+21, "valence_top_at": "near k = (0, 0, 0.97)", "distance_to_the_next_valence_band_of_its_spin_eV": 0.0, "distance_to_the_valence_top_of_the_other_spin_eV": 0.1}, "structure": {"cell": {"a": 5.591, "c": 14.706}, "sites": [["K", "3a", 0, 0, 0], ["Li", "3a", 0, 0, 0.4512], ["Mn", "3a", 0, 0, 0.2527], ["Mn", "3a", 0, 0, 0.7656], ["F", "9b", 0.0232, 0.5646, 0.0219], ["F", "9b", 0.0246, 0.3338, 0.8453]], "relaxed_in": "r²SCAN+U (U = 1.7 eV on Mn)", "starting_structure": "a calculated one from the Alexandria database"}, "ground_state": {"method": "r²SCAN+U", "program": "dft", "energy_above_hull_meV_per_atom": 60, "magnetic_order": "ferrimagnetic"}, "notes_on_the_results": {"notes": ["Holes, whose edge lies at a point near k = (0, 0, 0.97): 41.7 mₑ in the ab plane and 80 along c, with a harmonic mean of 49.7. Their density-of-states mass, that of one band with both spins which would hold as many carriers as all their valleys do, is 22.0 mₑ. At the edge's own wavevector, the next band of its spin lies 0.05 eV lower. Among the states within 0.1 eV of the edge, that vertical distance falls to zero. The other spin's edge lies about 0.10 eV lower.", "The remaining notes are on the crystal's structure and ground state.", "Its opposed Mn moments are equal, as in an antiferromagnet, and it counts as ferrimagnetic only because no symmetry relates their sites."], "on_the_method": {"known_error": "We have no test on magnets or on bands as narrow as its holes', whose masses depend strongly on the functional and the U, and whose real carriers often hop as small polarons."}}, "run_times": {"this_property": ["r²SCAN+U single point with band energies, 6 runs (10 atoms, 7×7×7 k-mesh, spin-polarised): from 8 s (bands at 1 k-point) to 44 s (bands at 320 k-points) on 16 vCPUs (Intel Xeon), summing to 2.4 min.", "BoltzTraP2, band interpolation and Boltzmann transport (10 atoms, 6 bands, 345 irreducible k-points): 7 s on 4 vCPUs (Intel Xeon).", "Together these used 39 vCPU-minutes."]}}